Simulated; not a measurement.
{"formula": "Pt2Zn2Ga", "space_group": "P-3m1", "property": "orbital make-up of the electronic states", "method": {"name": "r²SCAN, with Löwdin's projections of the states", "program": "our DFT code", "known_error": "In our tests on 61 crystals, our DFT code and VASP agreed within 0.05 eV on a centre and 1 point on a share nine times in ten, but another choice of orbitals often changes a share by 10 to 60% of itself, and typically moves a centre by 0.1 eV, or by 0.3 for an early metal's d and 0.7 for a metal's p."}, "notes": ["Our DFT code projects the states on free atoms' orbitals, made orthogonal by Löwdin's method, and our own script averages over energy, so counts and shares are approximate.", "A shell's centre is the mean energy of the middle 80% of its filled states, over all its element's atoms, and its marks are the means around their 10% and 90% points. Its count includes its share of the bonds, so a formally empty shell has one too.", "In our tests against measurement (in arXiv:1505.05245 and arXiv:2007.11150), r²SCAN put the d states of Zn and Cd 1.6 to 3.2 eV too high.", "Energies are from the Fermi level, and states are counted down to −12 eV, or −17 for Zn 3d, Ga 4s and Ga 4p. A shell may have gaps between its marks, so its centre is a mean and needn't be a level. Weight in a distant band can pull a mark far out, and the centre too.", "Densities of states are of both spins, and are converged to about 5%, except beside narrow peaks and in dips. Those at the Fermi level are averaged over about 0.1 eV, so beside a steep edge they take in its tail.", "These states are calculated without spin–orbit coupling, which would split Pt 5d."], "caution": "Some of these results are doubtful; see the notes after them.", "structure": {"cell": {"a": 4.209, "c": 5.266}, "sites": [["Pt", "2d", "1/3", "2/3", 0.1526], ["Zn", "2d", "1/3", "2/3", 0.6318], ["Ga", "1a", 0, 0, 0]], "relaxed_in": "r²SCAN", "starting_structure": "a calculated one from the Alexandria database"}, "values": {"filled_shells": {"Pt 5d": {"electrons_per_atom": 9.2, "centre_eV": -3.58, "lower_mark_eV": -6.1, "upper_mark_eV": -1.9}, "Zn 3d": {"electrons_per_atom": 10.0, "centre_eV": -7.18, "lower_mark_eV": -7.5, "upper_mark_eV": -6.3}, "Ga 4s": {"electrons_per_atom": 1.3, "centre_eV": -7.11, "lower_mark_eV": -9.8, "upper_mark_eV": -1.3}, "Ga 4p": {"electrons_per_atom": 2.4, "centre_eV": -4.34, "lower_mark_eV": -7.8, "upper_mark_eV": -0.6}}, "states_at_the_fermi_level_per_eV_per_atom": 0.39, "mean_states_per_eV_per_atom_in_ranges_from_the_fermi_level": {"−1.5 to 0 eV": 0.34, "−0.3 to 0 eV": 0.4, "0 to 0.3 eV": 0.39, "0 to 1.5 eV": 0.27}, "shares_at_the_fermi_level_percent": {"Pt 5d": 27, "Ga 4p": 25, "Ga 4s": 5, "Zn 3d": 1, "the rest": 41}, "states_at_the_fermi_level_per_eV_per_atom_of_its_element": {"Pt 5d": 0.27, "Zn 3d": 0.013, "Ga 4s": 0.11, "Ga 4p": 0.5}}, "ground_state": {"method": "r²SCAN", "program": "our DFT code", "energy_above_hull_meV_per_atom": 72, "magnetic_order": "none"}, "notes_on_the_results": {"notes": ["Within 1.5 eV of the Fermi level the density of states, per eV and atom and averaged over about 0.1 eV, is highest (0.40) at −0.35 eV. Within 1.5 eV of the Fermi level it is lowest (0.17) at +1.45 eV.", "The rest of the states lies in shells that aren't named, such as most elements' outer s, or in no orbital, as between the atoms. At the Fermi level it is so large that the named shells are a poor description. Most metals' empty p shells aren't projected on, so their neighbours' counts and shares take in part of that weight."]}, "run_times": {"this_property": ["Our DFT code, r²SCAN single point with density of states (5 atoms, 700 k-points, 4,212-point k-mesh for the density of states): 33 s on 4 vCPUs (AMD EPYC)."]}}